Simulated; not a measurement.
{"formula": "LaAu3Al3", "space_group": "Pmmn", "property": "relaxed structure and formation energy", "method": {"name": "r²SCAN", "program": "our DFT code", "known_error": "On alloys and other crystals with few anions or none in our tests, it missed measured formation enthalpies by 0.05 eV per atom and volumes by 1.5% on average. Its competing phases and elements may have used any of our builds. Put on one zero, their energies agreed within 0.13 meV per atom in nine of ten, but about one magnetic run in fifty ended in another state."}, "notes": ["A learned potential took the relaxation's first steps, and DFT finished it. No distortion of lower symmetry was looked for, except any that an order of spins or orbitals brings, so the crystal may be unstable against one.", "The values with spin–orbit coupling rest on a further run, with no atom moved. All the others leave it out. In our tests on six compounds, our DFT code and VASP differed by 0.01 eV per atom on average in the coupling's effect on the formation energy.", "The hull is built from a list of measured and predicted phases of these elements, in the same method. Most of those were relaxed by a learned potential and then loosely by DFT, which in a few left the potential's cell as it was.", "In our tests the cohesive energies of 22 transition metals missed by 0.4 eV per atom on average, and a compound carries its elements' errors in proportion.", "The states at the Fermi level are averaged over about 0.1 eV.", "A label such as Au1 counts that element's sites, in the structure's order.", "The formation energy is relative to double hcp La, fcc Au and fcc Al.", "Our list of phases has no other structure of this formula, so none was compared."], "structure": {"origin_choice": 2, "cell": {"a": 4.389, "b": 7.15, "c": 8.68}, "sites": [["La", "2a", 0.25, 0.25, 0.239], ["Au", "2b", 0.25, 0.75, 0.4449], ["Au", "4e", 0.25, 0.0297, 0.8994], ["Al", "2b", 0.25, 0.75, 0.1314], ["Al", "4e", 0.25, 0.0555, 0.6069]], "relaxed_in": "r²SCAN", "before_relaxation": {"source": "a guess, made by putting other elements into another crystal's structure, and relaxing or resizing it with learned potentials", "space_group": "Pmmn", "origin_choice": 2, "cell": {"a": 4.439, "b": 7.051, "c": 8.63}, "sites": [["La", "2a", 0.25, 0.25, 0.2414], ["Au", "2b", 0.25, 0.75, 0.4367], ["Au", "4e", 0.25, 0.0336, 0.8992], ["Al", "2b", 0.25, 0.75, 0.116], ["Al", "4e", 0.25, 0.0534, 0.6063]]}}, "values": {"formation_energy_eV_per_atom": -0.723, "energy_above_hull_meV_per_atom": 6, "cohesive_energy_eV_per_atom": 4.29, "band_gap_eV": 0.0, "states_at_fermi_level_per_eV_per_atom": 0.44, "unenhanced_sommerfeld_coefficient_mJ_per_K2_per_mol_of_atoms": 1.04, "density_g_per_cm3": 9.88, "volume_Å3_per_atom": 19.46, "magnetic_order": "none", "formation_energy_with_spin_orbit_eV_per_atom": -0.755, "band_gap_with_spin_orbit_eV": 0.0, "states_at_fermi_level_with_spin_orbit_per_eV_per_atom": 0.41, "dimensions_of_bonding": 3, "is_polar": false, "nearest_neighbours_Å": {"Au–Al": 2.55, "La–Au": 3.2}, "neighbours": {"La": "8 Au (4 at 3.20, 2 at 3.34 and 2 at 3.51 Å) and 8 Al (4 at 3.37, 2 at 3.48 and 2 at 3.69 Å)", "Au1": "7 Al (2 at 2.60, 4 at 2.64 and 1 at 2.72 Å) and 2 La at 3.51 Å", "Au2": "4 Al (1 at 2.55, 2 at 2.71 and 1 at 2.84 Å), 3 Au (2 at 2.84 and 1 at 3.15 Å) and 3 La (2 at 3.20 and 1 at 3.34 Å)", "Al1": "7 Au (4 at 2.71, 1 at 2.72 and 2 at 2.84 Å), 4 Al at 3.45 Å and 2 La at 3.69 Å", "Al2": "4 Au (1 at 2.55, 1 at 2.60 and 2 at 2.64 Å), 3 Al (1 at 2.78 and 2 at 2.98 Å) and 3 La (2 at 3.37 and 1 at 3.48 Å) [2 more Al at 3.45 Å]"}, "lowest_mixture_of_other_formulas": [{"formula": "LaAu3Al2", "space_group": "Pnma", "share_of_atoms": 0.429, "formation_energy_eV_per_atom": -0.769, "structure_is_by_analogy": true}, {"formula": "LaAu2Al2", "space_group": "P4/nmm", "share_of_atoms": 0.357, "formation_energy_eV_per_atom": -0.83, "structure_is_by_analogy": true}, {"formula": "AuAl2", "space_group": "Fm-3m", "share_of_atoms": 0.214, "formation_energy_eV_per_atom": -0.483, "structure_is_from": "the Materials Project"}], "energy_above_that_mixture_meV_per_atom": 6}, "notes_on_the_results": {"notes": ["No lower state came from starting with parallel or opposed spins."]}, "run_times": {"relaxation_and_ground_state": ["The learned potential PET-MAD, first guess at the structure, which DFT may not use (14 atoms): 8 s on 4 vCPUs (AMD EPYC).", "Our DFT code, r²SCAN single point, 9 runs (14 atoms): from 14 s (120 k-points, light settings) to 35 s (120 k-points, spin-polarised, light settings) on 4 vCPUs (AMD EPYC), summing to 3.0 min.", "Our DFT code, r²SCAN single point, 5 runs: from 11 s (14 atoms, 320 k-points) to 24 s (28 atoms, 70 k-points, spin-polarised, light settings) on 16 vCPUs (AMD EPYC), summing to 98 s.", "Our DFT code, r²SCAN relaxation, 2 runs (14 atoms, 5 steps): 12 s (144 k-points) and 24 s (320 k-points) on 16 vCPUs (AMD EPYC).", "Our DFT code, r²SCAN single point with band energies (14 atoms, 168 k-points, bands at 174 k-points): 15 s on 16 vCPUs (AMD EPYC).", "Our DFT code, r²SCAN single point with density of states (14 atoms, 72 k-points, 576-point k-mesh for the density of states): 16 s on 16 vCPUs (AMD EPYC).", "Our DFT code, r²SCAN+SOC single point with density of states (14 atoms, 72 k-points, 576-point k-mesh for the density of states): 40 s on 16 vCPUs (AMD EPYC).", "Together these used 67 vCPU-minutes."]}}